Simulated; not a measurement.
{"formula": "GeS2", "space_group": "P2_1/c", "property": "point defect", "of": {"defect": "Al on Ge's site", "site": ["Ge", "4e", 0.1734, 0.6925, 0.7761]}, "method": {"name": "r²SCAN+rVV10 supercell at one k-point, searched from several starting structures in PBEsol, corrected for its size, and set against HSE06's band edges", "program": "VASP 6.6.1, with our DFT code for the band edges and the permittivity, and pydefect 0.10.1 for the correction", "known_error": "Twenty-four acceptors' levels were 0.26 eV from measured ones on average, and mostly too deep, and localised holes were up to 0.8 eV too deep; formation energies were 0.5 eV off for Schottky and Frenkel pairs, nearly all in halides, and a like calculation of neutral oxygen vacancies was 0.8 eV off."}, "notes": ["This Al has no valence electron left to give once the defect's charge is −1, so at +1 the further holes are on the host's atoms, some of which may have formed a new bond. Only the nearest neighbours are listed, so longer bonds may be left out. HSE06 often makes so wide a gap too narrow, by a few tenths of an eV or, in the widest, by over 2 eV, so levels may lie further from one edge or both than is given, and one just inside the true gap may be missed. The edges' error also passes into the formation energies of charged states, and of those with a shallow or localised carrier.", "The remaining notes are on the crystal's structure and ground state.", "A real form can lie above another if it is made at high pressure or temperature. DFT can also misrank two forms, as r²SCAN puts rutile above anatase, and hcp Co above bcc.", "The gap in r²SCAN+rVV10 is typically 20 to 30% too narrow, by our tests."], "caution": "Some of these results are doubtful; see the notes after them.", "structure": {"cell": {"a": 6.719, "b": 16.122, "c": 11.445, "beta": 90.79}, "sites": [["Ge", "4e", 0.1576, 0.1527, 0.279], ["Ge", "4e", 0.1734, 0.6925, 0.7761], ["Ge", "4e", 0.329, 0.1516, 0.7208], ["Ge", "4e", 0.3399, 0.5026, 0.7045], ["S", "4e", 0.0731, 0.1691, 0.5998], ["S", "4e", 0.1686, 0.6772, 0.2133], ["S", "4e", 0.1763, 0.6091, 0.622], ["S", "4e", 0.2213, 0.0364, 0.3779], ["S", "4e", 0.2727, 0.1129, 0.1053], ["S", "4e", 0.3293, 0.2442, 0.8633], ["S", "4e", 0.3332, 0.0257, 0.8006], ["S", "4e", 0.4202, 0.6677, 0.9019]], "relaxed_in": "r²SCAN+rVV10", "starting_structure": "a measured one from the Crystallography Open Database"}, "values": {"host_band_gap_eV": 3.47, "stable_charges": [1, 0, -1], "transition_levels": [{"charges": "+1/0", "above_valence_band_eV": null, "below_conduction_band_eV": null}, {"charges": "0/-1", "above_valence_band_eV": 0.98, "below_conduction_band_eV": 2.49, "kind": "hole localised at the defect"}], "formation_energy_with_fermi_level_at_valence_band_top_eV": {"+1": 1.1, "0": 1.15, "-1": 2.13}, "formation_energy_with_fermi_level_in_mid_gap_eV": 0.4, "growth_for_these_energies": {"favours_the_defect": "most", "chemical_potentials_from_elements_at_0_K_eV": {"Al": -3.15, "Ge": -1.17}, "in_equilibrium_with": ["elemental S", "solid Al₂S₃ from the Materials Project"]}, "unpaired_electrons": {"+1": 0, "0": 1, "-1": 0}, "capture_of_a_carrier": {"charge_before": 0, "captures": "electron", "zero_phonon_line_eV": 2.49, "relaxation_energy_eV": 0.38, "mean_phonon_energy_meV": 39, "huang_rhys_factor": 9.8, "classical_barrier_to_nonradiative_capture_eV": 2.91, "emission_peak_if_radiative_eV": 2.11, "emission_width_at_300_K_eV": 0.36}}, "ground_state": {"method": "r²SCAN+rVV10", "program": "our DFT code", "energy_above_hull_meV_per_atom": 8, "magnetic_order": "none"}, "notes_on_the_results": {"notes": ["Charges from +1 to −1 were calculated, in a supercell of 96 atoms whose images lie 13.2 Å apart. There, at one mean-value k-point, away from Γ, VASP relaxed ten defect structures with PBEsol, and then, with r²SCAN+rVV10, the best at each charge that the defect held. A relaxation stops, often at its first step in the second functional, once it is predicted to gain under 4 meV more in the first or 8 meV in the second, and that gain is counted. One that runs out of steps may have up to 50 meV left. The size correction (after Kumagai and Oba) uses a static permittivity of 4.2 to 8.0 by axis. Of three sites it is on the one that is lowest at a charge of −1, by 0.01 and 0.11 eV in PBEsol. Its other charges were started only there, and on another site its levels may differ. Of the four sites that Ge has, only three were calculated.", "Aligned by the mean electrostatic potential, HSE06's valence-band top lies 0.42 eV below r²SCAN+rVV10's, and its conduction-band bottom 0.30 eV above r²SCAN+rVV10's, whose gap is 2.75 eV with the supercell's settings. Unless it is said below, a deep level stays put while those edges move, so its depth changes by that edge's shift.", "The level (+1/0) isn't settled, since if the localised hole comes out too deep, it comes out too near the valence band. The crossing (+1/−1) doesn't depend on that, and lies 0.52 eV above the valence-band top. At the level (0/−1) the hole is localised on a single S (one with 1 Al and 1 Ge neighbours). Its energy is taken from the orbital that it empties, in the distorted cell with that orbital filled, since r²SCAN would spread it out, and moves with the valence-band top from r²SCAN to HSE06.", "At a charge of −1, it has 4 S at 2.24 Å, where Ge had 4 S at 2.22 Å. At a charge of +1, it has 4 S at 2.18 to 2.34 Å, where Ge had 4 S at 2.22 Å, and one S atom has moved 1.4 Å off its site. At a charge of 0 the defect has the localised hole. 61% of its orbital is on one S, with 22% in all on two more S nearby. The first S's bond to Ge, of 2.18 Å, lengthens by 0.08 Å, and its bond to Al, of 2.24 Å, lengthens by 0.07 Å.", "At a charge of 0 the defect can capture an electron from the conduction-band bottom, which frees 2.49 eV. The atoms then move, by 2.6 amu^½ Å in mass-weighted distance, and give 0.38 eV to phonons, so the emission peaks at 2.11 eV. Of that relaxation, 0.08 eV is the correction for the cell's size, mostly for the ions' polarisation beyond it. The motion and its forces are only those within the cell. By the forces that set off that motion, the phonons' mean energy is 39 meV, and so the Huang–Rhys factor is 9.8. That makes the band 0.29 eV wide at half its height in the cold, and 0.36 eV at 300 K. The two states' parabolas cross 2.9 eV up, which is the classical barrier to capture without light. Any error in HSE06's gap passes into these energies. Stiff modes rule the phonons' mean energy, so the Huang–Rhys factor is a lower bound. The electron is taken from its band's edge, though by this method it first traps itself in this crystal, by perhaps 0.26 eV, which would lower the zero-phonon line by as much. In our tests in GaN, this method's emission peaks were 0.15 to 0.9 eV too low.", "These numbers aren't settled, and are only for information. Counted from the valence-band top, the runs put the level (+1/0) at 0.06 eV.", "With the Fermi level less than 1.33 eV below the conduction-band bottom its energy is below zero, so it would form until it had pushed the Fermi level back.", "The remaining notes are on the crystal's structure and ground state.", "The crystal lies 8 meV per atom above another structure of this formula, a measured one (COD 1528803) in space group I-42d, whose strongest bonds, judged by their lengths, form a three-dimensional network."]}, "run_times": {"this_property": ["Our DFT code, r²SCAN single point, 2 runs (48 atoms): 10 s (8 k-points) and 20 s (36 k-points) on 16 vCPUs (AMD EPYC).", "Our DFT code, r²SCAN single point with band energies, 3 runs (48 atoms): from 15 s (8 k-points, bands at 15 k-points) to 27 s (8 k-points, bands at 37 k-points) on 16 vCPUs (AMD EPYC), summing to 63 s.", "Our DFT code, HSE06 single point with band energies (48 atoms, 4 k-points, bands at 2 k-points): 3.3 min on 32 vCPUs (AMD EPYC).", "Our DFT code, r²SCAN DFPT Γ-point phonons, permittivity and Born charges with their ground state (48 atoms, 16 k-points, 16-point k-mesh for the density and further k-points of its own for the field's response): 8.4 min on 16 vCPUs (AMD EPYC).", "pydefect, finite-size charge corrections, 16 runs: 2 to 5 s each on 4 vCPUs (Intel Xeon), summing to 46 s.", "Its runs, timed or not, include those on the perfect crystal, and any on an element, but not those behind its hull of competing phases."]}}